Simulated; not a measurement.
{"formula": "Ba2AgS2I2", "space_group": "I4/mmm", "property": "orbital make-up of the electronic states", "method": {"name": "r²SCAN+rVV10, with Löwdin's projections of the states", "program": "our DFT code", "known_error": "In our tests on 61 crystals, our DFT code and VASP agreed within 0.05 eV on a centre and 1 point on a share nine times in ten, but another choice of orbitals often changes a share by 10 to 60% of itself, and typically moves a centre by 0.1 eV, or by 0.3 for an early metal's d and 0.7 for a metal's p."}, "notes": ["Our DFT code projects the states on free atoms' orbitals, made orthogonal by Löwdin's method, and our own script averages over energy, so counts and shares are approximate.", "A shell's centre is the mean energy of the middle 80% of its filled states, over all its element's atoms, and its marks are the means around their 10% and 90% points. Its count includes its share of the bonds, so a formally empty shell has one too.", "Energies are from the Fermi level, and states are counted down to −12 eV, or −17 for Ba 5p, S 3p and I 5p. A shell may have gaps between its marks, so its centre is a mean and needn't be a level. Weight in a distant band can pull a mark far out, and the centre too.", "Densities of states are of both spins, and are converged to about 5%, except beside narrow peaks and in dips. Those at the Fermi level are averaged over about 0.1 eV, so beside a steep edge they take in its tail.", "The rest of the states lies in shells that aren't named, such as most elements' outer s, or in no orbital, as between the atoms. Most metals' empty p shells aren't projected on, so their neighbours' counts and shares take in part of that weight.", "The empty d shell of Ba is projected on for the shares, and not for the counts.", "The d shell of Ba is wide enough to take in part of the neighbours' states, so its weight at the Fermi level can be too high.", "These states are calculated without spin–orbit coupling, which would split Ba 5p and I 5p."], "values": {"filled_shells": {"Ag 4d": {"electrons_per_atom": 9.6, "centre_eV": -4.2, "lower_mark_eV": -5.4, "upper_mark_eV": -2.0}, "Ba 5p": {"electrons_per_atom": 6.0, "centre_eV": -12.64, "lower_mark_eV": -13.3, "upper_mark_eV": -11.7}, "S 3p": {"electrons_per_atom": 5.1, "centre_eV": -2.06, "lower_mark_eV": null, "upper_mark_eV": -0.7}, "I 5p": {"electrons_per_atom": 5.7, "centre_eV": -2.25, "lower_mark_eV": -3.3, "upper_mark_eV": -1.3}}, "states_at_the_fermi_level_per_eV_per_atom": 0.11, "mean_states_per_eV_per_atom_in_ranges_from_the_fermi_level": {"−1.5 to 0 eV": 0.72, "−0.3 to 0 eV": 0.16, "0 to 0.3 eV": 0.095, "0 to 1.5 eV": 0.069}, "shares_at_the_fermi_level_percent": {"S 3p": 63, "Ag 4d": 19, "I 5p": 6, "Ba 5d": 2, "the rest": 11}, "states_at_the_fermi_level_per_eV_per_atom_of_its_element": {"Ag 4d": 0.14, "Ba 5d": 0.006, "S 3p": 0.24, "I 5p": 0.023}}, "structure": {"cell": {"a": 4.922, "c": 18.21}, "sites": [["Ag", "2a", 0, 0, 0], ["Ba", "4e", 0, 0, 0.3859], ["S", "4c", 0, 0.5, 0], ["I", "4e", 0, 0, 0.1852]], "relaxed_in": "r²SCAN+rVV10", "starting_structure": "a calculated one, made by putting other elements into a structure from the Materials Project or the Crystallography Open Database and relaxing it with the learned potential PET-OMat"}, "ground_state": {"method": "r²SCAN+rVV10", "program": "our DFT code", "energy_above_hull_meV_per_atom": 0, "magnetic_order": "none"}, "notes_on_the_results": {"notes": ["Part of S 3p lies far down, among the s bands, which pull its lower mark down to −5.0 eV, so that isn't given as a value.", "Within 1.5 eV of the Fermi level the density of states, per eV and atom and averaged over about 0.1 eV, is highest (1.78) at −1.05 eV. It stays above half of that from −1.43 to −0.93 eV. Within 1.5 eV of the Fermi level it is lowest (0.047) at the upper end of that range."]}, "run_times": {"this_property": ["Our DFT code, r²SCAN+rVV10 single point with density of states, 2 runs (7 atoms, 8×8×8 k-mesh, 14×14×14 k-mesh for the density of states): 34 to 43 s each on 16 vCPUs (Intel Xeon).", "Of these, the runs added for the analysis of the shells (methods run: r²SCAN+rVV10) used 11 vCPU-minutes.", "Of these, the runs added for the analysis of the Fermi level (methods run: r²SCAN+rVV10) used 9.1 vCPU-minutes.", "A calculation may also rest on runs that weren't added for it."]}}